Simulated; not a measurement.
{"film": "Rh", "face": "Rh(111)", "precursor": "Rh(C2H4)2(acac)", "co_reactants": ["CH3OH"], "abbreviations": {"Hacac": "acetylacetone (enol), C5H8O2", "acac": "acetylacetonate, C5H7O2"}, "about": "A calculated cycle of thermal atomic layer deposition (ALD), in growth on one face of the film itself, so it says nothing of nucleation on another material. Its values are calculated, and use a measurement only where they say so. The precursor and the process may never have been tried, and volatility wasn't calculated. * marks an adsorbed species, (g) a gas and (s) a solid. Formulas show which atoms are joined, and no multiple bonds.", "caveat": "In rev-vdW-DF2's tests of this slab with Cl, CO and an adatom, a finer k-mesh than the energies' moved an energy of adsorption by up to 0.01 eV (0.6%), a wider cell (where the site was the same) by 0.04 eV (2.1%), and more held layers by 0.06 eV (3.0%), where the percentages are of those energies' mean size. The clean slab has no moment in rev-vdW-DF2, but r²SCAN+rVV10 has a magnetic state that is 3 meV an atom lower, which isn't used.", "series": ["Thermal ALD on Rh(111) with CH3OH, in which the metal's precursor changes", "Thermal ALD on Rh(111) from Rh(C2H4)2(acac), in which the co-reactant changes", "Thermal ALD from Rh(C2H4)2(acac) and CH3OH, in which the film or its face changes"], "conditions": "Rh(C2H4)2(acac) at 10 Pa for 2 s, then CH3OH at 100 Pa for 10 s, each followed by 5 s in vacuum.", "method": {"slab": "The slab was cut from the crystal at rev-vdW-DF2's lattice (a = 3.811 Å), and is 6.6 Å thick, with its lowest 50% of atoms held.", "dft": "Plane-wave PAW DFT in our DFT code. Each adsorbed fragment and each step was calculated alone on a slab about 11 to 14 Å wide. Learned potentials proposed poses and paths, and rev-vdW-DF2 gave the structures and the adsorbates' harmonic vibrations. r²SCAN+rVV10, optB88-vdW and RPBE are single points on those. optB88-vdW is close kin to rev-vdW-DF2, so their agreement shows little. RPBE has no dispersion, and can leave a molecule unbound on those structures, which acts as a false barrier to its landing, so its kinetics means little for bulky precursors.", "network": "The steps were listed by rule: the loss of each ligand, the scissions of small fragments, chosen transfers of H and of ligands, and the ways to volatile products. A step outside that list may be faster. A metal complex or silane that any of our cycles doses is taken only in the pose in which it lands, even where a step makes it on the face. Some have a form that is lower by 0.2 to about 2 eV, so such a step can be far too slow. A larger ligand breaks down only by the one or two routes that a rough search with the learned potential PET-MAD found easiest, and takes H in one order. That choice matters: for one Ru precursor, adding other cycles' carbon fragments cut the growth 7 to 600 times, and the precursor's own deposition thousands of times.", "rates": "Harmonic transition-state theory, on the adsorbates' own modes less a saddle's lowest, with those under 50 cm⁻¹ raised to that, and ideal gases with their full entropy. There's no tunnelling, and equivalent paths count once. Diffusion and a molecule's landing in its adsorbed state are assumed to have no barrier. An atom joins or leaves a solid, with no barrier, as a bare adatom. On a flat face a lone one usually lies well above the solid, so the last ligand may leave more easily at a real step or island. A metal atom can also do so with one of the face's O, as at a kink, and in a further run with one halogen. Either can give etching, which may or may not be real. Where DFT's layers of a compound film's own elements, or of Al or Zn, gather into islands, atoms also pass straight between those and the solids, which can speed etching as well as growth, though a step's values are a lone adatom's. Other atoms first have to leave theirs.", "simulation": "Our own mean-field rate equations, with 15 sites a nm² and nothing fitted to measurements, ran from the clean face for up to 100 cycles. Residues can go on building up for thousands, so even a growth that isn't marked as still changing may later fall, or stop. By-products never return, one with a metal, Si or B but no C or H leaves no faster than its vapour pressure in that functional allows (where it isn't also a reactant, and the calculated solids and 100 Pa of O2 can make it up; RPBE's is often many powers of ten above the others', and can give false etching), and the face keeps its structure. In a cycle, residues stay on top and block the face, and a solid that their chemical potentials favour is only noted. The precursor was also run by itself, on the steps that all its cycles on this face share, and once more with its metal's carbides, nitrides, oxides and phosphides free to grow and one atomic layer of the film within reach. Any carbon of its own can also become graphite, with no barrier, in a third such run, and in no other. In those three its own O, and its N except on a nitride, are crowded as its other fragments are. No other solid has a surface of its own, so the model can miss the growth of an oxide that ends a real window. The cycles ended sooner only where they repeated exactly, or were very slow to integrate. Any others are marked as still changing if their deposit varied by over 5% plus 0.005 atoms a nm² in the last 30, unless they swing. A swing's mean can depend on the time steps. Bare foreign adatoms that are under 1e-20 a site name no solid, unless the face also holds islands of them, or bare carbon chains.", "crowding": "A fragment's binding weakens as in DFT's layers of it, or of one with the same two or more atoms other than H, and steeply beyond the densest, which a small cell can make too sharp for a large ligand. Any other, and NH3, is raised by the layer's spreading pressure times its van der Waals footprint, and if it's volatile by at most its binding. Any attraction in DFT's layers is left out, unless single atoms gather into islands. A gas with a calculated vapour pressure counts as volatile above 1e-4 Pa, a sharp switch that can itself start or stop the growth. Only this cycle's own layers lend their curves, so another cycle on this face may crowd the same fragment differently. A molecule that may lie on top of the layer takes almost no room, so one that evaporates slowly can pile up past a layer. A metal complex's saddle is raised as its reactants are, and any other by the mean of its two sides. There are no hydrogen bonds between unlike species, so NH3 and H2O are hindered too much. In 5678 of our rev-vdW-DF2 calculations of a fragment or a saddle in a layer of another, made after this rule was chosen, the mean rise was 0.52 eV, and 0.80 eV by this rule, whose mean error was 0.50 eV (77% of the rises' mean size). 40% of those layers were of O, CO, Cl or F, and 75% on pure metals. A full layer can jam, since a step's products need their whole size in it, which can give a false lack of growth. Growth can be very sensitive to those sizes: making one residue 7% smaller cut one cycle's a hundredfold, and giving fragments that differ only in H their own sizes, in place of one, moved some onsets by over 200 K, in several functionals alike. The model also assumes that H crowds only H, that bare metal atoms crowd only each other, that a co-reactant's own O, N, halogen, Si, B, Al or Zn species crowd only each other (but for O beside a halide or oxide precursor), and that all the rest crowd each other. In DFT's layers those groups do crowd each other. The assumption stands in for a real layer's defects and for reactions on top of it, so the groups' amounts can add up to more than a real face holds. One further run has a single group. Where a layer was calculated in two cells, and its lone fragment binds more strongly in the wider one than in the narrower, that gain is left out, as is any smaller repulsion."}, "checks_against_measurements": ["This model missed our pass mark against published processes (70% of each outcome right, and temperatures within 50 K, better than guessing their median and 75% in order). So did an earlier version, whose cases guided its changes. It ran at its own doses, on flat faces, and is fitted to no case, but wasn't built blind to any. Growth counted, self-limited or not, at any temperature that the paper tried, unless one foreign solid stayed favoured. The figures are rev-vdW-DF2's. Its new cases are too few for a pass. Of 6 processes that grew the metal, it grew it in 3, but all of those are just old cases with one more dose. In 6 that grew an oxide or a nitride, it grew no metal, but nothing else either. For 7 precursors, its temperatures of decomposition were a mean 219 K from the published ones (42% of the absolute temperature; +162 K with its sign), or 120 K (23%; +40 K) if their carbon can become graphite, against 85 K for guessing their median. Many of the published ones are only upper bounds, and one is disputed. On the old cases, which are no test of the changes, it grew the metal in 19 of the 24 that did (RPBE in 4, and rev-vdW-DF2 in 2 if every adsorbate crowds every other), and wrongly in 3 of the 11 that didn't. It was off by 78 K (16%; +58 K) in 18 lowest reported temperatures of growth, against 47 K for guessing, and by 267 K (50%; +255 K) in 8 of decomposition, or 126 K (24%; +37 K) with graphite, against 86 K. Temperatures outside 50 to 650 °C count as those ends, and without graphite 9 of the 15 precursors didn't decompose below 650 °C. Most of the processes that grew the metal burn the ligands of Ru, Rh or Ir, and none confirms the model's growth from a chloride, or of a silicide or an aluminide.", "Against the tabulated enthalpies of 26 whole reactions of 12 precursors (halides, carbonyls and RuO₄), for each molecule of precursor, the mean absolute error was 1.57 eV (47% of the mean size) in rev-vdW-DF2, 1.59 (47%) in r²SCAN+rVV10, 1.94 (57%) in optB88-vdW and 1.76 (52%) in RPBE. Every one was too far uphill in every method, so the methods' spread doesn't show this error. VASP repeated three of them in all but RPBE, and was a further 0.05 to 0.36 eV uphill (2% to 13% of the error). In rev-vdW-DF2, 93 differences between them of over 0.3 eV (5.1 on average) were 15% off, and 95% had the right sign. So rev-vdW-DF2 missed our pass mark (0.5 eV and 15%). For 3 that burn two precursors' ligands, the mean absolute error was 5.53 eV (8.9% of the mean size) in rev-vdW-DF2, 4.46 (7.1%) in r²SCAN+rVV10, 5.67 (9.1%) in optB88-vdW and 4.88 (7.8%) in RPBE. So rev-vdW-DF2 missed our pass mark (the same).", "Against 15 barriers of small molecules on Ru, Rh, Ir and NiAl, derived from measurements (three are those of functionals that match molecular beams, one of them RPBE), the mean absolute error was 0.41 eV (46% of the mean size) in rev-vdW-DF2, 0.50 (55%) in r²SCAN+rVV10, 0.35 (39%) in optB88-vdW and 0.16 (18%) in RPBE. On average rev-vdW-DF2 put the 7 from the gas 0.56 eV (77%) too low, the 5 splittings on the surface 0.29 eV (31%) too low and the 3 recombinations 0.28 eV (22%) too high. In rev-vdW-DF2, 29 differences between them of over 0.2 eV (0.87 on average) were 58% off, and 86% had the right sign. So rev-vdW-DF2 missed our pass mark (0.2 eV and 25%, with differences under 50% off and 85% right in sign). RPBE met it. Trends between faces are barely tested. No measured case had a halogen, a precursor or a large ligand, or was on Mo or a silicide.", "Against 9 binding energies of H, O and small molecules on Ru, Rh and Ir, derived from measurements, the mean absolute error was 0.33 eV (29% of the mean size) in rev-vdW-DF2, 0.49 (43%) in r²SCAN+rVV10, 0.33 (29%) in optB88-vdW and 0.29 (25%) in RPBE. In rev-vdW-DF2, all of them were too strong. RPBE's error is mostly that of NH₃ and two alkanes, which it binds too weakly or not at all. In rev-vdW-DF2, 7 differences between them of over 0.2 eV (0.61 on average) were 25% off, and 100% had the right sign. So rev-vdW-DF2 missed our pass mark (0.2 eV and 25%, with differences under 50% off and 85% right in sign). Trends between faces are barely tested. No measured case had a halogen, a precursor or a large ligand, or was on Mo or a compound."], "this_network": {"fragments": 54, "steps": {"with a saddle": 81, "with an estimated top": 1}, "layers": 12}, "how_steps_are_given": "Each functional's list is the reaction energy and the barrier (electronic, in eV), and log10 of the rate constant per second at 200, 300 and 400 °C. All are for the bare face, and count from reactants that lie apart, so crowding changes them. A rate is the constant times each reactant's coverage, and a landing's is for one site at its dose's pressure. The bonds and the prefactor are rev-vdW-DF2's, and the prefactor goes with the electronic barrier at 300 °C. The lists of fastest steps rank only scissions, chosen transfers and desorption, and not additions or most other reverse steps, which may be faster.", "cycle": {"simulation": "rev-vdW-DF2's at 500 °C", "outcome": "self-limited growth, with solid C favoured", "its last cycle's balance for each Rh atom, to two figures, without traces but with side reactions, which an endless supply of gas can make huge": "Rh(C2H4)2(acac)(g) + 14 CH3OH(g) → Rh(s) + 0.17 CH2CO(g) + 2 C2H4(g) + 4 HCHO(g) + 1.4 C2H2(g) + 12 CO(g) + 26 H2(g)", "route": "One closed route along that cycle's net flows, for one unit of Rh. Others run beside it, so its net reaction needn't be the balance.", "net": {"reaction": "Rh(C2H4)2(acac)(g) + 3/4 CH3OH(g) → Rh(s) + 2 C2H4(g) + 3/2 C2H2(g) + 11/4 CO(g) + 7/2 H2(g)", "electronic energy, and free energy at 200, 300 and 400 °C with each gas at 1 bar, in eV": {"rev-vdW-DF2": [8.06, 1.42, 0.27, -0.88], "r²SCAN+rVV10": [8.94, 2.29, 1.15, 0.0], "optB88-vdW": [7.81, 1.17, 0.02, -1.13], "RPBE": [6.89, 0.25, -0.9, -2.05]}, "agreement": "The functionals disagree on the sign at 300 °C, where they differ by up to 2.05 eV, or 350% of its mean size.", "by_other_methods": {"about": "Enthalpy at 298 K, partly from measurement. The gases and the solid's free atoms are in each method, in Gaussians, with rev-vdW-DF2's vibrations. The atoms condense by their elements' measured enthalpies of sublimation (CRC Handbook, 2000), and a compound forms from its elements in rev-vdW-DF2. It has no spin–orbit coupling, whose lowering of a heavy atom would put deposition further downhill. No rate or simulation uses it. Against the tabulated enthalpies of 12 reductions of gaseous halides and oxides by H₂, the mean absolute error was 0.46 eV (20% of the mean size) in ωB97M-V, 0.55 (23%) in ωB97M(2) and 0.35 (15%) in CCSD(T). So ωB97M-V missed our pass mark (0.5 eV and 15%). On the 26 reactions by which the slabs' methods were checked, the mean absolute error was 0.72 eV (21% of the mean size) in ωB97M-V, 0.85 (25%) in ωB97M(2) and 0.32 (9.4%) in CCSD(T). On the 3 that burn ligands, the mean absolute error was 1.68 eV (2.7% of the mean size) in ωB97M-V, 1.68 (2.7%) in ωB97M(2) and 0.32 (2.1%) in CCSD(T) (on the 1 that gave a value). No scored case had Rh or Ir.", "enthalpy_at_25_°C_eV": {"CCSD(T)": 5.64, "ωB97M-V": 5.67, "ωB97M(2)": 6.05}}}, "doses": [{"dose": "Rh(C2H4)2(acac)", "sum": "Rh(C2H4)2(acac)(g) → Rh(s) + 2 C2H4(g) + 2 CO(g) + 7/2 H2(g) + 3/2 C2*", "steps": [{"step": "Rh(C2H4)2(acac)(g) → Rh(C2H4)2(acac)*", "rev-vdW-DF2": [-2.46, 0.0, 3.7, 3.7, 3.6], "r²SCAN+rVV10": [-3.12, 0.0, 3.7, 3.7, 3.6], "optB88-vdW": [-2.48, 0.0, 3.7, 3.7, 3.6], "RPBE": [0.47, 0.47, -8.3, -7.4, -6.8]}, {"step": "Rh(C2H4)2(acac)* → Rh(CH3C(O)CHC(CH2)O)(C2H4)2* + H*", "rev-vdW-DF2": [-0.34, 0.45, 9.5, 10.1, 10.5], "r²SCAN+rVV10": [-0.42, 0.39, 10.1, 10.6, 10.9], "optB88-vdW": [-0.22, 0.54, 8.4, 9.2, 9.8], "RPBE": [-0.2, 0.55, 8.3, 9.1, 9.7], "bonds_at_the_saddle": "C–H 1.40 Å", "log10_prefactor": 14.0}, {"step": "Rh(CH3C(O)CHC(CH2)O)(C2H4)2* → Rh(C2H4)2* + CH3C(O)CHC(CH2)O*", "rev-vdW-DF2": [0.05, 0.43, 9.0, 9.8, 10.4], "r²SCAN+rVV10": [0.03, 0.37, 9.6, 10.3, 10.8], "optB88-vdW": [0.04, 0.36, 9.7, 10.4, 10.9], "RPBE": [-0.23, 0.31, 10.2, 10.8, 11.2], "bonds_at_the_saddle": "Rh–O 2.47 Å", "log10_prefactor": 13.6}, {"step": "CH3C(O)CHC(CH2)O* → CH2C(O)CHC(CH2)O* + H*", "rev-vdW-DF2": [-0.4, 0.26, 10.7, 10.9, 11.1], "r²SCAN+rVV10": [-0.52, 0.2, 11.3, 11.4, 11.6], "optB88-vdW": [-0.29, 0.39, 9.3, 9.8, 10.2], "RPBE": [-0.12, 0.52, 7.9, 8.7, 9.2], "bonds_at_the_saddle": "C–H 1.44 Å", "log10_prefactor": 13.2}, {"step": "CH2C(O)CHC(CH2)O* → CH2C(O)CHC(CH)O* + H*", "rev-vdW-DF2": [0.54, 1.13, 3.2, 5.1, 6.4], "r²SCAN+rVV10": [0.63, 1.24, 2.0, 4.1, 5.5], "optB88-vdW": [0.62, 1.2, 2.4, 4.4, 5.8], "RPBE": [0.38, 0.99, 4.7, 6.3, 7.4], "bonds_at_the_saddle": "C–H 1.58 Å", "log10_prefactor": 15.0}, {"step": "CH2C(O)CHC(CH)O* → CH2C(O)CHCO* + CH*", "rev-vdW-DF2": [-0.68, 0.52, 7.8, 8.7, 9.4], "r²SCAN+rVV10": [-0.86, 0.52, 7.8, 8.7, 9.4], "optB88-vdW": [-0.59, 0.6, 7.0, 8.1, 8.8], "RPBE": [-0.45, 0.65, 6.4, 7.6, 8.4], "bonds_at_the_saddle": "C–C 1.82 Å", "log10_prefactor": 13.3}, {"step": "Rh(C2H4)2* → Rh(C2H4)* + C2H4*", "rev-vdW-DF2": [-0.11, 0.09, 11.3, 11.4, 11.5], "r²SCAN+rVV10": [-0.08, 0.11, 11.2, 11.4, 11.5], "optB88-vdW": [-0.11, 0.11, 11.2, 11.3, 11.4], "RPBE": [-0.23, 0.16, 10.7, 10.9, 11.1], "bonds_at_the_saddle": "Rh–C 2.60 Å", "log10_prefactor": 12.3}, {"step": "CH2C(O)CHCO* → CH2C(CH)O* + CO*", "rev-vdW-DF2": [-0.26, 0.82, 5.4, 6.9, 7.9], "r²SCAN+rVV10": [-0.28, 0.91, 4.4, 6.1, 7.3], "optB88-vdW": [-0.23, 0.81, 5.5, 7.0, 8.0], "RPBE": [-0.44, 0.6, 7.7, 8.8, 9.6], "bonds_at_the_saddle": "C–C 1.83 Å", "log10_prefactor": 14.1}, {"step": "CH2C(CH)O* → CH2C(C)O* + H*", "rev-vdW-DF2": [-0.1, 0.45, 10.3, 10.9, 11.4], "r²SCAN+rVV10": [-0.17, 0.56, 9.1, 10.0, 10.6], "optB88-vdW": [-0.02, 0.47, 10.1, 10.8, 11.3], "RPBE": [-0.04, 0.23, 12.6, 12.9, 13.1], "bonds_at_the_saddle": "C–H 1.55 Å", "log10_prefactor": 14.9}, {"step": "CH2C(C)O* → CH2CO* + C*", "rev-vdW-DF2": [-0.29, 0.55, 8.4, 9.3, 10.0], "r²SCAN+rVV10": [-0.39, 0.65, 7.3, 8.5, 9.3], "optB88-vdW": [-0.27, 0.54, 8.5, 9.4, 10.1], "RPBE": [-0.27, 0.39, 10.1, 10.8, 11.2], "bonds_at_the_saddle": "C–C 1.99 Å", "log10_prefactor": 14.2}, {"step": "Rh(C2H4)* → Rh* + C2H4*", "rev-vdW-DF2": [0.35, 0.52, 6.8, 7.7, 8.4], "r²SCAN+rVV10": [0.32, 0.46, 7.4, 8.2, 8.8], "optB88-vdW": [0.35, 0.52, 6.7, 7.7, 8.3], "RPBE": [0.61, 0.83, 3.4, 4.9, 6.0], "bonds_at_the_saddle": "Rh–C 2.78 Å", "log10_prefactor": 12.3}, {"step": "CH2CO* → CHCO* + H*", "rev-vdW-DF2": [-0.17, 0.5, 9.6, 10.3, 10.8], "r²SCAN+rVV10": [-0.14, 0.56, 8.9, 9.7, 10.3], "optB88-vdW": [-0.12, 0.55, 9.0, 9.8, 10.4], "RPBE": [-0.26, 0.4, 10.6, 11.2, 11.6], "bonds_at_the_saddle": "C–H 1.54 Å", "log10_prefactor": 14.7}, {"step": "CHCO* → CO* + CH*", "rev-vdW-DF2": [-1.19, 0.24, 11.0, 11.4, 11.7], "r²SCAN+rVV10": [-1.33, 0.2, 11.4, 11.8, 12.0], "optB88-vdW": [-1.13, 0.32, 10.1, 10.7, 11.0], "RPBE": [-1.11, 0.31, 10.2, 10.8, 11.1], "bonds_at_the_saddle": "C–C 1.59 Å", "log10_prefactor": 13.5}, {"step": "C2H4* → C2H4(g)", "times": "2", "rev-vdW-DF2": [1.26, 1.26, 3.3, 5.4, 6.9], "r²SCAN+rVV10": [1.49, 1.49, 0.7, 3.3, 5.1], "optB88-vdW": [1.23, 1.23, 3.6, 5.7, 7.2], "RPBE": [0.51, 0.51, 11.2, 12.0, 12.5], "log10_prefactor": 16.5}, {"step": "CO* → CO(g)", "times": "2", "rev-vdW-DF2": [2.1, 2.1, -5.7, -1.9, 0.7], "r²SCAN+rVV10": [2.3, 2.3, -7.8, -3.7, -0.8], "optB88-vdW": [2.0, 2.0, -4.6, -1.0, 1.5], "RPBE": [1.58, 1.58, -0.2, 2.7, 4.6], "log10_prefactor": 16.6}, {"step": "CH* → C* + H*", "times": "2", "rev-vdW-DF2": [0.28, 1.03, 3.5, 5.2, 6.4], "r²SCAN+rVV10": [0.17, 0.98, 3.9, 5.6, 6.8], "optB88-vdW": [0.35, 1.09, 2.8, 4.6, 5.9], "RPBE": [0.37, 1.1, 2.7, 4.5, 5.9], "bonds_at_the_saddle": "C–H 1.61 Å", "log10_prefactor": 14.2}, {"step": "2 C* → C2*", "times": "3/2", "rev-vdW-DF2": [0.73, 1.74, -5.2, -2.0, 0.2], "r²SCAN+rVV10": [0.9, 1.87, -6.6, -3.1, -0.7], "optB88-vdW": [0.69, 1.71, -4.9, -1.7, 0.5], "RPBE": [0.64, 1.68, -4.6, -1.5, 0.7], "bonds_at_the_saddle": "C–C 2.29 Å", "log10_prefactor": 13.3}, {"step": "2 H* → H2*, with no saddle by assumption", "times": "7/2", "note": "Many starts of H2* fell apart as they relaxed on the learned potential PET-MAD, so the simulation lets it split and rejoin with no saddle, beside any path that has one. DFT didn't test that.", "reaction_energy_eV": {"rev-vdW-DF2": 0.57, "r²SCAN+rVV10": 0.62, "optB88-vdW": 0.53, "RPBE": 0.53}}, {"step": "H2* → H2(g)", "times": "7/2", "rev-vdW-DF2": [0.47, 0.47, 9.4, 10.2, 10.7], "r²SCAN+rVV10": [0.65, 0.65, 7.4, 8.6, 9.3], "optB88-vdW": [0.39, 0.39, 10.3, 10.9, 11.3], "RPBE": [0.22, 0.22, 12.0, 12.3, 12.6], "log10_prefactor": 14.3}, {"step": "Rh* → Rh(s)", "reaction_energy_eV": {"rev-vdW-DF2": -1.55, "r²SCAN+rVV10": -1.62, "optB88-vdW": -1.47, "RPBE": -1.36}}]}, {"dose": "CH3OH", "sum": "3/4 CH3OH(g) + 3/2 C2* → 3/2 C2H2(g) + 3/4 CO(g)", "steps": [{"step": "CH3OH(g) → CH3OH*", "times": "3/4", "rev-vdW-DF2": [-0.66, 0.0, 5.2, 5.1, 5.1], "r²SCAN+rVV10": [-0.82, 0.0, 5.2, 5.1, 5.1], "optB88-vdW": [-0.7, 0.0, 5.2, 5.1, 5.1], "RPBE": [-0.03, 0.0, 1.8, 2.0, 2.2]}, {"step": "CH3OH* → CH2OH* + H*", "times": "3/4", "rev-vdW-DF2": [-0.13, 0.68, 6.4, 7.4, 8.1], "r²SCAN+rVV10": [-0.22, 0.65, 6.8, 7.7, 8.4], "optB88-vdW": [-0.04, 0.79, 5.2, 6.4, 7.3], "RPBE": [0.12, 0.89, 4.1, 5.5, 6.5], "bonds_at_the_saddle": "C–H 1.47 Å", "log10_prefactor": 13.4}, {"step": "CH2OH* → CHOH* + H*", "times": "3/4", "rev-vdW-DF2": [-0.22, 0.37, 10.1, 10.6, 10.9], "r²SCAN+rVV10": [-0.23, 0.31, 10.7, 11.1, 11.4], "optB88-vdW": [-0.12, 0.48, 9.0, 9.6, 10.1], "RPBE": [-0.21, 0.48, 8.9, 9.6, 10.1], "bonds_at_the_saddle": "C–H 1.53 Å", "log10_prefactor": 13.8}, {"step": "CHOH* → COH* + H*", "times": "3/4", "rev-vdW-DF2": [-0.88, 0.03, 13.0, 13.0, 13.0], "r²SCAN+rVV10": [-1.01, 0.0, 13.0, 13.1, 13.1], "optB88-vdW": [-0.78, 0.11, 12.2, 12.3, 12.3], "RPBE": [-0.8, 0.07, 12.6, 12.6, 12.7], "bonds_at_the_saddle": "C–H 1.32 Å", "log10_prefactor": 13.3}, {"step": "COH* → CO* + H*", "times": "3/4", "rev-vdW-DF2": [-0.71, 0.99, 3.8, 5.3, 6.4], "r²SCAN+rVV10": [-0.77, 1.05, 3.1, 4.8, 6.0], "optB88-vdW": [-0.72, 1.02, 3.5, 5.1, 6.2], "RPBE": [-0.72, 1.05, 3.1, 4.8, 6.0], "bonds_at_the_saddle": "O–H 1.34 Å", "log10_prefactor": 14.0}, {"step": "C2* + H* → CHC*", "times": "3/2", "rev-vdW-DF2": [-0.56, 0.76, 5.5, 6.9, 7.9], "r²SCAN+rVV10": [-0.49, 0.82, 4.8, 6.4, 7.4], "optB88-vdW": [-0.6, 0.76, 5.5, 6.9, 7.9], "RPBE": [-0.59, 0.76, 5.5, 6.9, 7.9], "bonds_at_the_saddle": "C–H 1.63 Å", "log10_prefactor": 13.6}, {"step": "CHC* + H* → C2H2*", "times": "3/2", "rev-vdW-DF2": [-0.27, 0.7, 6.0, 7.3, 8.3], "r²SCAN+rVV10": [-0.17, 0.75, 5.4, 6.8, 7.8], "optB88-vdW": [-0.4, 0.7, 6.0, 7.3, 8.3], "RPBE": [-0.39, 0.7, 6.0, 7.3, 8.2], "bonds_at_the_saddle": "C–H 1.61 Å", "log10_prefactor": 13.5}, {"step": "C2H2* → C2H2(g)", "times": "3/2", "rev-vdW-DF2": [2.86, 2.86, -13.0, -7.8, -4.2], "r²SCAN+rVV10": [3.15, 3.15, -16.1, -10.4, -6.4], "optB88-vdW": [2.71, 2.71, -11.5, -6.6, -3.1], "RPBE": [2.1, 2.1, -5.0, -1.2, 1.5], "log10_prefactor": 17.3}, {"step": "CO* → CO(g)", "times": "3/4", "values": "as above"}]}]}, "competing_reactions": {"fastest_steps_of_each_reactant_and_ligand": {"Rh(C2H4)2(acac)*": [{"step": "Rh(C2H4)2(acac)* → Rh(CH3C(O)CHC(CH2)O)(C2H4)2* + H*", "values": "as above"}, {"step": "Rh(C2H4)2(acac)* → Rh(C2H4)(acac)* + C2H4*", "note": "Its top is the highest of several saddles.", "rev-vdW-DF2": [-0.13, 0.38, 9.3, 10.0, 10.4], "r²SCAN+rVV10": [-0.14, 0.44, 8.7, 9.4, 10.0], "optB88-vdW": [-0.09, 0.43, 8.8, 9.6, 10.1], "RPBE": [-0.2, 0.51, 8.0, 8.9, 9.5], "bonds_at_the_saddle": "Rh–C 2.12 Å", "log10_prefactor": 13.3}, {"step": "Rh(C2H4)2(acac)* → Rh(C2H4)2* + acac*", "rev-vdW-DF2": [0.0, 0.45, 9.1, 9.9, 10.5], "r²SCAN+rVV10": [0.02, 0.56, 7.9, 8.9, 9.7], "optB88-vdW": [0.07, 0.45, 9.0, 9.9, 10.5], "RPBE": [-0.17, 0.38, 9.8, 10.5, 11.0], "bonds_at_the_saddle": "Rh–O 2.90 Å", "log10_prefactor": 13.9}, {"step": "Rh(C2H4)2(acac)* → Rh(C2H4)2(acac)(g)", "rev-vdW-DF2": [2.46, 2.46, -6.2, -1.6, 1.6], "r²SCAN+rVV10": [3.12, 3.12, -13.2, -7.4, -3.3], "optB88-vdW": [2.48, 2.48, -6.4, -1.8, 1.4], "RPBE": [-0.47, 0.0, 13.0, 13.1, 13.1], "log10_prefactor": 20.0}], "CH3OH*": [{"step": "CH3OH* → CH3OH(g)", "rev-vdW-DF2": [0.66, 0.66, 9.6, 10.7, 11.4], "r²SCAN+rVV10": [0.82, 0.82, 7.9, 9.2, 10.1], "optB88-vdW": [0.7, 0.7, 9.2, 10.3, 11.1], "RPBE": [0.03, 0.03, 13.0, 13.1, 13.1], "log10_prefactor": 16.5}, {"step": "acac* + CH3OH* → Hacac* + CH3O*", "rev-vdW-DF2": [-0.09, 0.21, 9.6, 9.9, 10.1], "r²SCAN+rVV10": [-0.12, 0.2, 9.8, 10.0, 10.2], "optB88-vdW": [-0.05, 0.22, 9.6, 9.8, 10.0], "RPBE": [0.11, 0.47, 6.9, 7.6, 8.1], "bonds_at_the_saddle": "O–H 1.90 Å, O–H 1.01 Å", "log10_prefactor": 11.8}, {"step": "CH3OH* → CH2OH* + H*", "values": "as above"}], "C2H4*": [{"step": "C2H4* → CH2CH* + H*", "rev-vdW-DF2": [-0.07, 0.45, 9.0, 9.5, 9.9], "r²SCAN+rVV10": [-0.17, 0.44, 9.0, 9.6, 10.0], "optB88-vdW": [0.08, 0.56, 7.8, 8.6, 9.1], "RPBE": [0.13, 0.62, 7.2, 8.1, 8.7], "bonds_at_the_saddle": "C–H 1.61 Å", "log10_prefactor": 13.5}, {"step": "C2H4* → C2H4(g)", "values": "as above"}, {"step": "C2H4* → 2 CH2*", "rev-vdW-DF2": [0.23, 1.23, 0.4, 2.6, 4.1], "r²SCAN+rVV10": [0.11, 1.25, 0.2, 2.4, 3.9], "optB88-vdW": [0.42, 1.32, -0.6, 1.7, 3.4], "RPBE": [0.47, 1.39, -1.3, 1.1, 2.8], "bonds_at_the_saddle": "C–C 1.97 Å", "log10_prefactor": 13.4}], "acac*": [{"step": "acac* → CH3C(O)CHC(CH2)O* + H*", "rev-vdW-DF2": [-0.29, 0.39, 10.5, 11.1, 11.4], "r²SCAN+rVV10": [-0.41, 0.32, 11.2, 11.6, 11.9], "optB88-vdW": [-0.25, 0.46, 9.8, 10.4, 10.9], "RPBE": [-0.26, 0.43, 10.1, 10.7, 11.2], "bonds_at_the_saddle": "C–H 1.42 Å", "log10_prefactor": 14.5}, {"step": "acac* + CH3OH* → Hacac* + CH3O*", "values": "as above"}]}, "the_precursor_alone": {"about": "One dose and purge of the precursor on the clean face at 400 °C, in rev-vdW-DF2's simulation.", "gases_given_off_less_taken_up_per_nm2": {"H2(g)": 11, "CO(g)": 4.7, "C2H4(g)": 3.1, "Rh(C2H4)2(acac)(g)": -2.4, "C2H2(g)": 0.052, "CH2CO(g)": 0.022}, "left_on_each_nm2": {"C2*": 4.1, "C*": 1.8, "CHC*": 0.056}, "one_of_its_routes": "Rh(C2H4)2(acac)(g) → Rh(s) + 2 C2H4(g) + 2 CO(g) + 7/2 H2(g) + 3/2 C2*", "steps": [{"step": "Rh(C2H4)2(acac)(g) → Rh(C2H4)2(acac)*", "values": "as above"}, {"step": "Rh(C2H4)2(acac)* → Rh(C2H4)2* + acac*", "values": "as above"}, {"step": "acac* → CH3C(O)CHC(CH2)O* + H*", "values": "as above"}, {"step": "CH3C(O)CHC(CH2)O* → CH2C(O)CHC(CH2)O* + H*", "values": "as above"}, {"step": "CH2C(O)CHC(CH2)O* → CH2C(O)CHC(CH)O* + H*", "values": "as above"}, {"step": "CH2C(O)CHC(CH)O* → CH2C(O)CHCO* + CH*", "values": "as above"}, {"step": "Rh(C2H4)2* → Rh(C2H4)* + C2H4*", "values": "as above"}, {"step": "CH2C(O)CHCO* → CH2C(CH)O* + CO*", "values": "as above"}, {"step": "CH2C(CH)O* → CH2C(C)O* + H*", "values": "as above"}, {"step": "CH2C(C)O* → CH2CO* + C*", "values": "as above"}, {"step": "Rh(C2H4)* → Rh* + C2H4*", "values": "as above"}, {"step": "CH2CO* → CHCO* + H*", "values": "as above"}, {"step": "CHCO* → CO* + CH*", "values": "as above"}, {"step": "C2H4* → C2H4(g)", "times": "2", "values": "as above"}, {"step": "CO* → CO(g)", "times": "2", "values": "as above"}, {"step": "CH* → C* + H*", "times": "1/2", "values": "as above"}, {"step": "CH* + C* → CHC*", "times": "3/2", "rev-vdW-DF2": [0.45, 1.33, -1.1, 1.3, 3.1], "r²SCAN+rVV10": [0.57, 1.42, -2.1, 0.5, 2.4], "optB88-vdW": [0.45, 1.31, -1.0, 1.5, 3.2], "RPBE": [0.42, 1.3, -0.8, 1.6, 3.3], "bonds_at_the_saddle": "C–C 2.29 Å", "log10_prefactor": 13.0}, {"step": "CHC* → C2* + H*", "times": "3/2", "rev-vdW-DF2": [0.56, 1.32, 0.6, 2.9, 4.5], "r²SCAN+rVV10": [0.49, 1.31, 0.7, 2.9, 4.5], "optB88-vdW": [0.6, 1.36, 0.2, 2.6, 4.2], "RPBE": [0.59, 1.35, 0.3, 2.6, 4.2], "bonds_at_the_saddle": "C–H 1.63 Å", "log10_prefactor": 14.5}, {"step": "2 H* → H2*, with no saddle by assumption", "times": "7/2", "values": "as above"}, {"step": "H2* → H2(g)", "times": "7/2", "values": "as above"}, {"step": "Rh* → Rh(s)", "values": "as above"}]}, "by_thermodynamics": {"about": "Each reactant's most favourable overall reaction by itself or with the film, whatever its rate, among the calculated solids and this network's gases, by rev-vdW-DF2's free energy at 300 °C.", "Rh(C2H4)2(acac)": {"reaction": "Rh(C2H4)2(acac)(g) → Rh(s) + 17/4 C(s) + CO2(g) + 15/4 CH4(g)", "electronic energy, and free energy at 200, 300 and 400 °C with each gas at 1 bar, in eV": {"rev-vdW-DF2": [-3.92, -6.36, -6.82, -7.26], "r²SCAN+rVV10": [-3.89, -6.33, -6.79, -7.23], "optB88-vdW": [-3.87, -6.32, -6.78, -7.22], "RPBE": [-3.81, -6.25, -6.71, -7.15]}, "agreement": "The functionals agree on the sign at 300 °C, where they differ by up to 0.11 eV, or 2% of its mean size."}, "CH3OH": {"reaction": "CH3OH(g) → 1/4 CO2(g) + 3/4 CH4(g) + 1/2 H2O(g)", "electronic energy, and free energy at 200, 300 and 400 °C with each gas at 1 bar, in eV": {"rev-vdW-DF2": [-0.68, -0.99, -1.04, -1.09], "r²SCAN+rVV10": [-0.7, -1.01, -1.06, -1.11], "optB88-vdW": [-0.68, -0.99, -1.04, -1.1], "RPBE": [-0.78, -1.09, -1.15, -1.2]}, "agreement": "The functionals agree on the sign at 300 °C, where they differ by up to 0.11 eV, or 10% of its mean size."}}, "decomposition_in_the_gas": {"method": "Single points in Gaussian bases in our DFT code, on PBE0-D3(BJ) structures, for the single steps that a search with the learned potential OrbMol-v2 found likeliest. Saddles have transition-state theory's rates, and bonds that break without one a ceiling, from rejoining at every collision. The rates are for 10 Pa of the vapour in 100 Pa of N2, and are forward ones alone, so less is lost where the products rejoin. Surfaces, chains and routes of several steps aren't counted, and can be far faster. Against 5 measured rates of silanes' and aluminium alkyls' eliminations at high pressure, the rates were off by a mean factor of 18.1 in ωB97M-V, 19.8 in PBE0-D3(BJ) and 86.0 in r²SCAN-D4. As free-energy barriers, in ωB97M-V, 8 differences between them of over 0.2 eV (0.68 on average) were 29% off, and 100% had the right sign. So ωB97M-V missed our pass mark (tenfold, with differences under 50% off and 85% right in sign). No transition metal's rate was checked, nor the slowing at low pressure. These rates aren't in the simulation.", "Rh(C2H4)2(acac)": {"fastest_at_400_°C": "Rh(C2H4)2(acac) → Rh(C2H4)(acac) + C2H4", "log10 of a ceiling on the calculated channels' forward rate per second at 200, 300 and 400 °C": {"ωB97M-V": [1.4, 4.4, 6.1], "PBE0-D3(BJ)": [0.0, 3.3, 5.5], "r²SCAN-D4": [-1.6, 2.0, 4.5], "ωB97M(2)": [-1.4, 2.2, 4.6], "CCSD(T)": [-1.0, 2.5, 4.9]}}, "CH3OH": {"fastest_at_400_°C": "CH3OH → CH3 + OH", "log10 of a ceiling on the calculated channels' forward rate per second at 200, 300 and 400 °C": {"ωB97M-V": [-27.2, -20.1, -15.0], "PBE0-D3(BJ)": [-26.3, -19.3, -14.4], "r²SCAN-D4": [-24.5, -17.9, -13.2], "ωB97M(2)": [-27.5, -20.3, -15.2], "CCSD(T)": [-26.8, -19.7, -14.8]}}}}, "simulated_growth": {"about": "Simulated every 25 °C. Growth is the metal's atoms a nm² in the last cycle, and counts from 0.15. It's unlimited, as in chemical vapour deposition, if it's over 30 or if a dose of the precursor by itself still deposits over a quarter as much after 200 to 1,900 s of it, on the shared steps, which lack any traps or routes that this cycle's add. That deposit may then still be changing, by tenfold or more. What one reactant deposits otherwise is named at about that share, and etching is a net loss of the metal. Such rates assume an endless supply of gas. Self-limited growth needn't be saturated, since the cycle may clear the residues that stop a reactant by itself. A window is where growth is self-limited, the metal's share of the deposit is within 9 at.% of the film's, the precursor doesn't go on depositing with its residues, and no foreign solid is named. One is named only if it's favoured at the end of every dose (in unlimited growth, of the precursor's), among the elements and the incomplete set of compounds, nearly all binary, that were calculated. The face also has to hold over one atom a nm² of each of its foreign elements, even if only in whole ligands, so a solid may be favoured within a window too. Of several, the one that gains most for each of its atoms is named, though another may be more stable. All four functionals put every checked deposition from a halide, a carbonyl or RuO4 too far uphill, by about half of its enthalpy's mean size, so a lack of growth, or etching, may be false even where they agree.", "doubt": "The precursor's carbon has no sink in the model's main runs, so any that stays shuts the face, and limits the growth by assumption. A lack of deposition by the precursor alone, or a window's upper end, is therefore no sign that it's stable. In the other limit, if its carbon can also become graphite with no barrier, which may be too easy, the precursor alone first goes on depositing at 150 °C in rev-vdW-DF2. Only bare C atoms and chains become graphite, so any other fragments can jam the face, and delay that by over 100 K. Near or below the simulated amounts of CHC*, DFT's layers rebuild the face or react, so their saturation is unsure, and a real face may go on reacting.", "rev-vdW-DF2": {"outcomes": {"50 to 475 °C": "no growth of Rh, with solid C favoured", "500 to 650 °C": "self-limited growth, with solid C favoured"}, "°C": [100, 150, 200, 250, 300, 350, 400], "Rh in a cycle": [0, 0, 0, 0, 0.0079, 0.02, 0.045], "Rh from the precursor alone, with no sink for its carbon": [0, 0, 0, 0, 0, 0, 0], "Rh from the precursor alone, if its residues can form solids, and its carbon graphite, with no barrier": [0.028, 0.38, 3.2, 44, 410, 2700, 13000], "C left in broken ligands by its first dose": [14, 13, 10, 9.7, 10, 10, 10], "at_400_°C_where_the_cycles_give_no_growth": {"left_on_each_nm2": {"C2*": 4.5, "C*": 1.4, "CHC*": 0.052}, "most_limiting_step": "C2H2* → C2H2(g), in the dose and purge of CH3OH. Its barrier on the bare face is 2.86 eV. Made ten times faster both ways, it raises the growth a few cycles later from 0.045 to 0.31, the most of 26 tried that pile up no residue. Over the last 20 of 200 more cycles the mean growth is 0.31 with that haste, and 0.045 without."}}, "r²SCAN+rVV10": {"outcomes": {"50 to 375 °C": "no growth of Rh, with solid C favoured", "400 to 650 °C": "self-limited growth, with solid C favoured"}, "°C": [100, 150, 200, 250, 300, 350, 400], "Rh in a cycle": [0, 0, 0, 0, 0.018, 0.073, 0.16], "Rh from the precursor alone, with no sink for its carbon": [0, 0, 0, 0, 0, 0.0064, 0.0066], "Rh from the precursor alone, if its residues can form solids, and its carbon graphite, with no barrier": [0.016, 0.027, 1.5, 25, 250, 1800, 8900], "C left in broken ligands by its first dose": [16, 15, 12, 12, 11, 11, 12], "at_375_°C_where_the_cycles_give_no_growth": {"left_on_each_nm2": {"C2*": 5.0, "C*": 0.72, "CHC*": 0.47, "CH*": 0.16}, "most_limiting_step": "C2H2* → C2H2(g), in the dose and purge of CH3OH. Its barrier on the bare face is 3.15 eV. Made ten times faster both ways, it raises the growth a few cycles later from 0.12 to 0.71, the most of 26 tried that pile up no residue. Over the last 20 of 200 more cycles the mean growth is 0.71 with that haste, and 0.12 without."}}, "optB88-vdW": {"outcomes": {"50 to 350 °C": "no growth of Rh, with solid C favoured", "375 to 650 °C": "self-limited growth, with solid C favoured"}, "°C": [100, 150, 200, 250, 300, 350, 400], "Rh in a cycle": [0, 0, 0, 0.0087, 0.03, 0.091, 0.24], "Rh from the precursor alone, with no sink for its carbon": [0, 0, 0, 0.0062, 0.011, 0.013, 0.017], "Rh from the precursor alone, if its residues can form solids, and its carbon graphite, with no barrier": [0.0087, 0.78, 13, 170, 1400, 8500, 39000], "C left in broken ligands by its first dose": [15, 13, 12, 11, 11, 11, 11], "at_350_°C_where_the_cycles_give_no_growth": {"left_on_each_nm2": {"C2*": 4.8, "C*": 0.93, "CHC*": 0.16, "CH*": 0.079}, "most_limiting_step": "C2H2* → C2H2(g), in the dose and purge of CH3OH. Its barrier on the bare face is 2.71 eV. Made ten times faster both ways, it raises the growth a few cycles later from 0.091 to 1.7, the most of 28 tried that pile up no residue. Over the last 20 of 200 more cycles the mean growth is 1.7 with that haste, and 0.091 without."}}, "RPBE": {"outcomes": {"50 to 650 °C": "no growth of Rh"}, "°C": [100, 150, 200, 250, 300, 350, 400], "Rh in a cycle": [0, 0, 0, 0, 0, 0, 0], "Rh from the precursor alone, with no sink for its carbon": [0, 0, 0, 0, 0, 0, 0], "Rh from the precursor alone, if its residues can form solids, and its carbon graphite, with no barrier": [0, 0, 0, 0, 0, 0, 0], "C left in broken ligands by its first dose": [0, 0, 0, 0, 0, 0, 0], "at_400_°C_where_the_cycles_give_no_growth": {"left_on_each_nm2": {}, "most_limiting_step": "Rh(C2H4)2(acac)* → Rh(C2H4)2* + acac*, in the dose and purge of Rh(C2H4)2(acac). Its barrier on the bare face is 0.38 eV. Made ten times faster both ways, it raises the growth a few cycles later from 4.2e-08 to 3.6e-07, the most of 35 tried that pile up no residue. Over the last 20 of 200 more cycles the mean growth is 3.6e-07 with that haste, and 4.2e-08 without."}}, "rev-vdW-DF2, if every adsorbate crowds every other": {"50 to 550 °C": "no growth of Rh, with solid C favoured", "575 to 650 °C": "self-limited growth, with solid C favoured"}}, "one_simulated_cycle": {"about": "Cycle 24 of rev-vdW-DF2's simulation at 500 °C, on each nm². Only the largest amounts are given.", "doses": [{"dose": "Rh(C2H4)2(acac)", "gases_given_off_less_taken_up": {"H2(g)": 0.61, "C2H4(g)": 0.39, "CO(g)": 0.36, "Rh(C2H4)2(acac)(g)": -0.2, "C2H2(g)": 0.036, "CH2CO(g)": 0.034}, "left_after_its_purge": {"C2*": 4.0, "C*": 2.0}}, {"dose": "CH3OH", "gases_given_off_less_taken_up": {"H2(g)": 4.4, "CH3OH(g)": -2.7, "CO(g)": 1.9, "HCHO(g)": 0.79, "C2H2(g)": 0.24}, "left_after_its_purge": {"C2*": 3.5, "C*": 2.3}}]}, "simulated_window_up_to_400_°C": {"rev-vdW-DF2": "none", "r²SCAN+rVV10": "none", "optB88-vdW": "none", "RPBE": "none", "agreement": "No functional has one.", "rev-vdW-DF2, if every adsorbate crowds every other": "none", "self-limited growth, without the window's other conditions": {"rev-vdW-DF2": "none", "r²SCAN+rVV10": "400 °C", "optB88-vdW": "375 to 400 °C", "RPBE": "none"}}}